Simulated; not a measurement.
{"formula": "Ga2O3", "crystal": "α-Ga2O3", "space_group": "R-3c", "property": "how much a point defect lowers the lattice thermal conductivity", "of": {"defect": "C on Ga's site", "site": "12c (0, 0, 0.1448)", "charge": 1, "unpaired_electrons": 0, "guest's_distance_from_that_site_in_r²SCAN_Å": 0.85, "masses_amu": {"C": 12.0, "Ga": 69.7}, "1e20_per_cm3_as_percent_of_the_atoms": 0.097}, "series": ["Defects on Ga's site in α-Ga2O3, at a charge of +1, as scatterers of heat", "C on Ga's site in α-Ga2O3, at each charge, as a scatterer of heat", "C on Ga's site in different crystals, at a charge of +1, as a scatterer of heat"], "method": {"programs": "VASP 6.6.1 for the forces, phono3py 4.13 for three-phonon scattering and the Boltzmann equation, FourPhonon 1.3 for four-phonon scattering, and our own scripts for the sum over the three lowest branches, isotope scattering (by Tamura's formula), relaxations, force constants and T-matrix", "steps": ["The defect's spin and starting structure were taken from a separate search of ours in VASP, among several structures. By that search's energies in r²SCAN, set against HSE06's band edges, this is its stable charge for Fermi levels from 0 to 4.62 eV above the valence-band top, in a gap of 4.64 eV.", "It was relaxed in r²SCAN in supercells of 80 and 160 sites, and from r²SCAN's structure in HSE06 and in PBEsol in 80, each at that method's own lattice constants, in a uniform background charge. Its distances and stretching constants are given for the large supercell in r²SCAN, and for the small one in the other two.", "In each of those, force constants were calculated for the guest and its first neighbours, and for any far-moved or spin-bearing atoms and their neighbours, by moves of ±0.02 Å, with symmetry used for equivalent atoms. In r²SCAN's small supercell that was done for the nearest 20 atoms, out to about the second neighbours, and every method takes the outer ones' part from there. In r²SCAN's large supercell it was also done for 12 atoms at the ends of the bonds beyond those that the strain weakens most, and every method takes their part from there. HSE06 and PBEsol take the change from the small supercell to the large one from r²SCAN. Further out, to about 8 Å, the change in the force constants comes from the defect's strain and the pure crystal's third-order constants.", "Each phonon's rate of scattering is the T-matrix's, which holds to all orders for one defect in an endless crystal (after Mingo and others, 2010). It's averaged over the defect's orientations, multiplied by the concentration, and added to the phonon's other rates. A rate that is given for a frequency is a weighted mean over the phonons within about 12% of it, each scaled to it as the fourth power (or within about 20% and as the square, for the pure crystal's). So near a sharp resonance it can be far from the rate at that very frequency. Mass and bonds interfere, so their separate parts don't add up to the whole. A resonance here is a frequency at which one scattering channel's phase shift rises through an odd multiple of π/2, where that channel scatters as strongly as it can. It may be sharp or very broad, and is counted only if the shift goes on by at least 0.1π before it falls back. The shifts are found with the crystal's spectrum smoothed over about 0.2% of its highest frequency, so a resonance that needs a sharper feature of that spectrum, such as a flat band's edge, isn't counted. In 200 tests on coarser grids of frequencies and wavevectors, 96% gave the same result within 3%. In the others the lowest resonance moved by up to 60%, or was found on only one grid.", "The pure crystal was relaxed in each method, at 0 K and with no thermal expansion. HSE06's was relaxed in r²SCAN with the hybrid's change in the forces and stress added, as found in a supercell of 80 atoms.", "Its harmonic force constants come from moving each atom by ±0.02 Å, in r²SCAN in a supercell of 160 atoms. HSE06's and PBEsol's are those, plus the method's own difference from r²SCAN in 80 atoms. Each supercell has one k-point, away from Γ, and a cutoff of 420 eV. The dipoles' long-range part has VASP's Born charges in PBEsol, and the electronic permittivity in r²SCAN from our DFT code. It's multiplied by 1.05 in HSE06 and 0.90 in PBEsol, as fitted to their distant force constants.", "Its third- and fourth-order constants were fitted to the forces in small, randomly shaken supercells, in r²SCAN and in PBEsol. HSE06 has no fit of its own. It takes r²SCAN's, with the third order multiplied by 0.96, the ratio of the two methods' cubic forces in one shaken supercell.", "The conductivity is the lattice's alone, with three-phonon, four-phonon and natural isotope scattering, and is a mean over directions unless one is named. Relaxation times were summed over a mesh of 2,535 wavevectors, except in the three lowest branches, which our own script summed over 6,000 distinct ones that crowd towards Γ. There the three- and four-phonon rates are interpolated, with the three-phonon ones near Γ calculated on meshes two and four times as fine. For longer waves than were calculated, both are taken to fall as the square of the frequency. What the full solution of the Boltzmann equation adds to the relaxation times' result was taken from a mesh of 441 wavevectors, and the tunnelling between branches was added."], "known_error": "This method missed our pass mark against measurements at 300 K. For 11 impurities that give few free carriers, r²SCAN's added thermal resistivity is typically off by a factor of 1.6, either way, where the mark was 1.5. The worst three are off by 2.5 to 3, and the conductivity itself typically by 22%. Of 21 pairs of their samples that differ clearly, 15 are in the right order. A twelfth impurity gave no result. No oxide is in that check. It's much worse for dopants that give free carriers. For five in Si, 3C-SiC and GaN, the measured added resistivity is typically four times r²SCAN's, and can be far more, probably because the carriers' own scattering is left out. So these values aren't those of a crystal with that many free carriers. The change in the force constants is cut off beyond the nearest atoms, in every method alike. Against r²SCAN's own forces for a frozen sound wave, on ten dopants, that put the bonds' part of the scattering off by about 10% in the middle of the acoustic band, and by a typical factor of 1.5 (2.7 at worst) at the lowest frequencies tested, either way. Against published calculations of 12 defects, r²SCAN's added resistivity is within 40% for nine. For three shallow dopants it's about two to four times smaller than theirs, which we haven't explained."}, "results": {"r²SCAN": {"mean_conductivity_at_300_K_without_free_carriers_W_per_m_K": {"pure": 16.2, "1e17 per cm³": 16.2, "1e18 per cm³": 16.1, "1e19 per cm³": 15.7, "1e20 per cm³": 13.1, "1e21 per cm³": 7.0}, "defects_per_cm3_that_lower_it_by": {"a tenth": 4.3e+19, "half": 6.6e+20}, "with_1e20_defects_per_cm3": {"fall_at_300_K_percent": 19, "added_thermal_resistivity_at_300_K_m_K_per_kW": 15, "conductivity_at_300_K_with_part_of_the_scattering_W_per_m_K": {"the change of mass alone": 15.7, "the change of the bonds alone": 12.9}, "other_conductivities_W_per_m_K": {"across c, at 300 K": {"pure": 16.4, "with_defects": 13.4}, "along c, at 300 K": {"pure": 15.7, "with_defects": 12.5}, "at 200 K": {"pure": 28.0, "with_defects": 19.9}, "at 400 K": {"pure": 11.6, "with_defects": 9.95}, "at 600 K": {"pure": 7.45, "with_defects": 6.81}, "with boundaries that limit free paths to 20 nm, at 300 K": {"pure": 5.98, "with_defects": 5.08}, "with boundaries that limit free paths to 100 nm, at 300 K": {"pure": 9.24, "with_defects": 7.41}, "with boundaries that limit free paths to 1000 nm, at 300 K": {"pure": 13.1, "with_defects": 10.3}}, "below_which_half_of_the_heat_is_carried_by_relaxation_times_at_300_K": {"frequency_THz": {"pure": 2.6}, "free_path_nm": {"pure": 65}}, "mean_scattering_rates_of_phonons_at_300_K_per_ns": {"1.5 THz": {"by_the_defects": 4.7, "by_their_mass_alone": 0.15, "by_their_bonds_alone": 4.7, "in_the_pure_crystal": 40}, "2 THz": {"by_the_defects": 15, "by_their_mass_alone": 0.47, "by_their_bonds_alone": 15, "in_the_pure_crystal": 70}, "3 THz": {"by_the_defects": 82, "by_their_mass_alone": 2.4, "by_their_bonds_alone": 100, "in_the_pure_crystal": 180}, "4 THz": {"by_the_defects": 130, "by_their_mass_alone": 11, "by_their_bonds_alone": 140, "in_the_pure_crystal": 370}, "6 THz": {"by_the_defects": 140, "by_their_mass_alone": 49, "by_their_bonds_alone": 150, "in_the_pure_crystal": 420}, "8 THz": {"by_the_defects": 180, "by_their_mass_alone": 60, "by_their_bonds_alone": 180, "in_the_pure_crystal": 850}}}, "lowest_resonance": {"frequency_THz": 5.0}, "the_guest's_neighbours": [{"to": "3 O", "distance_Å": 1.3, "stretching_constant_eV_per_Å2": 28.7}, {"to": "3 O", "distance_Å": 2.87, "stretching_constant_eV_per_Å2": -0.6}], "Ga's_neighbours_in_the_pure_crystal": [{"to": "3 O", "distance_Å": 1.93, "stretching_constant_eV_per_Å2": 6.8}, {"to": "3 O", "distance_Å": 2.07, "stretching_constant_eV_per_Å2": 1.5}], "principal_stiffnesses_against_moving_that_atom_alone_eV_per_Å2": {"C": [22.8, 64.6, 64.6], "Ga in the pure crystal": [15.2, 19.5, 19.5]}}, "HSE06": {"mean_conductivity_at_300_K_without_free_carriers_W_per_m_K": {"pure": 14.6, "1e17 per cm³": 14.6, "1e18 per cm³": 14.5, "1e19 per cm³": 14.2, "1e20 per cm³": 11.8, "1e21 per cm³": 6.4}, "defects_per_cm3_that_lower_it_by": {"a tenth": 4.4e+19, "half": 6.8e+20}, "with_1e20_defects_per_cm3": {"fall_at_300_K_percent": 19, "added_thermal_resistivity_at_300_K_m_K_per_kW": 16, "conductivity_at_300_K_with_part_of_the_scattering_W_per_m_K": {"the change of mass alone": 14.2, "the change of the bonds alone": 11.6}, "other_conductivities_W_per_m_K": {"across c, at 300 K": {"pure": 14.7, "with_defects": 12.0}, "along c, at 300 K": {"pure": 14.4, "with_defects": 11.5}, "at 200 K": {"pure": 24.8, "with_defects": 17.7}, "at 400 K": {"pure": 10.4, "with_defects": 9.03}, "at 600 K": {"pure": 6.83, "with_defects": 6.25}, "with boundaries that limit free paths to 20 nm, at 300 K": {"pure": 5.68, "with_defects": 4.87}, "with boundaries that limit free paths to 100 nm, at 300 K": {"pure": 8.57, "with_defects": 6.93}, "with boundaries that limit free paths to 1000 nm, at 300 K": {"pure": 11.9, "with_defects": 9.44}}, "below_which_half_of_the_heat_is_carried_by_relaxation_times_at_300_K": {"frequency_THz": {"pure": 2.6}, "free_path_nm": {"pure": 58}}, "mean_scattering_rates_of_phonons_at_300_K_per_ns": {"1.5 THz": {"by_the_defects": 5.9, "by_their_mass_alone": 0.16, "by_their_bonds_alone": 5.9, "in_the_pure_crystal": 47}, "2 THz": {"by_the_defects": 18, "by_their_mass_alone": 0.49, "by_their_bonds_alone": 19, "in_the_pure_crystal": 82}, "3 THz": {"by_the_defects": 99, "by_their_mass_alone": 2.6, "by_their_bonds_alone": 120, "in_the_pure_crystal": 220}, "4 THz": {"by_the_defects": 140, "by_their_mass_alone": 11, "by_their_bonds_alone": 140, "in_the_pure_crystal": 420}, "6 THz": {"by_the_defects": 150, "by_their_mass_alone": 48, "by_their_bonds_alone": 150, "in_the_pure_crystal": 470}, "8 THz": {"by_the_defects": 190, "by_their_mass_alone": 56, "by_their_bonds_alone": 180, "in_the_pure_crystal": 980}}}, "lowest_resonance": {"frequency_THz": 4.1}, "the_guest's_neighbours": [{"to": "3 O", "distance_Å": 1.29, "stretching_constant_eV_per_Å2": 31.2}, {"to": "3 O", "distance_Å": 2.88, "stretching_constant_eV_per_Å2": -0.7}], "Ga's_neighbours_in_the_pure_crystal": [{"to": "3 O", "distance_Å": 1.92, "stretching_constant_eV_per_Å2": 6.3}, {"to": "3 O", "distance_Å": 2.08, "stretching_constant_eV_per_Å2": 1.1}], "principal_stiffnesses_against_moving_that_atom_alone_eV_per_Å2": {"C": [24.7, 69.4, 69.4], "Ga in the pure crystal": [14.7, 19.1, 19.1]}}, "PBEsol": {"mean_conductivity_at_300_K_without_free_carriers_W_per_m_K": {"pure": 15.1, "1e17 per cm³": 15.1, "1e18 per cm³": 15.0, "1e19 per cm³": 14.7, "1e20 per cm³": 12.2, "1e21 per cm³": 6.52}, "defects_per_cm3_that_lower_it_by": {"a tenth": 4.3e+19, "half": 6.6e+20}, "with_1e20_defects_per_cm3": {"fall_at_300_K_percent": 19, "added_thermal_resistivity_at_300_K_m_K_per_kW": 16, "conductivity_at_300_K_with_part_of_the_scattering_W_per_m_K": {"the change of mass alone": 14.6, "the change of the bonds alone": 12.0}, "other_conductivities_W_per_m_K": {"across c, at 300 K": {"pure": 15.4, "with_defects": 12.6}, "along c, at 300 K": {"pure": 14.4, "with_defects": 11.5}, "at 200 K": {"pure": 26.0, "with_defects": 18.5}, "at 400 K": {"pure": 10.8, "with_defects": 9.27}, "at 600 K": {"pure": 6.99, "with_defects": 6.38}, "with boundaries that limit free paths to 20 nm, at 300 K": {"pure": 5.72, "with_defects": 4.87}, "with boundaries that limit free paths to 100 nm, at 300 K": {"pure": 8.75, "with_defects": 7.03}, "with boundaries that limit free paths to 1000 nm, at 300 K": {"pure": 12.3, "with_defects": 9.7}}, "below_which_half_of_the_heat_is_carried_by_relaxation_times_at_300_K": {"frequency_THz": {"pure": 2.5}, "free_path_nm": {"pure": 62}}, "mean_scattering_rates_of_phonons_at_300_K_per_ns": {"1.5 THz": {"by_the_defects": 6.0, "by_their_mass_alone": 0.17, "by_their_bonds_alone": 6.0, "in_the_pure_crystal": 43}, "2 THz": {"by_the_defects": 19, "by_their_mass_alone": 0.54, "by_their_bonds_alone": 19, "in_the_pure_crystal": 75}, "3 THz": {"by_the_defects": 100, "by_their_mass_alone": 2.8, "by_their_bonds_alone": 130, "in_the_pure_crystal": 200}, "4 THz": {"by_the_defects": 130, "by_their_mass_alone": 13, "by_their_bonds_alone": 130, "in_the_pure_crystal": 380}, "6 THz": {"by_the_defects": 140, "by_their_mass_alone": 47, "by_their_bonds_alone": 140, "in_the_pure_crystal": 420}, "8 THz": {"by_the_defects": 180, "by_their_mass_alone": 50, "by_their_bonds_alone": 170, "in_the_pure_crystal": 940}}}, "lowest_resonance": {"frequency_THz": 4.0}, "the_guest's_neighbours": [{"to": "3 O", "distance_Å": 1.3, "stretching_constant_eV_per_Å2": 28.6}, {"to": "3 O", "distance_Å": 2.87, "stretching_constant_eV_per_Å2": -0.6}], "Ga's_neighbours_in_the_pure_crystal": [{"to": "3 O", "distance_Å": 1.93, "stretching_constant_eV_per_Å2": 6.1}, {"to": "3 O", "distance_Å": 2.08, "stretching_constant_eV_per_Å2": 1.3}], "principal_stiffnesses_against_moving_that_atom_alone_eV_per_Å2": {"C": [20.8, 63.1, 63.1], "Ga in the pure crystal": [13.8, 18.0, 18.0]}}}, "agreement": "At 300 K, 1e20 of these defects per cm³ lower the mean conductivity by 19% in r²SCAN, 19% in HSE06 and 19% in PBEsol. So the methods agree closely on the added resistivity, whose largest value is 1.09 times the smallest. Beside that of the Ga that it replaces, the guest's mean stiffness is 181% higher in r²SCAN, 209% higher in HSE06 and 196% higher in PBEsol. In every method the change of the bonds alone scatters more than that of mass. The lowest resonance is at 5.0 THz in r²SCAN, 4.1 THz in HSE06 and 4.0 THz in PBEsol.", "structure": {"host": {"cell_in_Å": {"r²SCAN": {"a": 4.996, "c": 13.465}, "HSE06": {"a": 4.986, "c": 13.454}, "PBEsol": {"a": 5.004, "c": 13.452}}, "sites_in_r²SCAN": [["Ga", "12c", 0.0, 0.0, 0.1448], ["O", "18e", 0.3033, 0.0, 0.25]], "starting_structure": "a measured one from the Crystallography Open Database"}, "the_guest's_place_in_r²SCAN_as_fractions_of_the_cell": [0.0, 0.0, 0.082], "nearby_atoms_in_r²SCAN_in_Å_from_the_guest_with_x_along_a_and_y_in_the_plane_of_a_and_b": [["C", 0.0, 0.0, 0.0], ["O", 0.66, 1.12, -0.02], ["O", -1.3, 0.01, -0.02], ["O", 0.64, -1.13, -0.02], ["O", -0.8, 1.56, -2.25], ["O", 1.75, -0.09, -2.25], ["O", -0.95, -1.47, -2.25], ["O", 1.6, 0.0, 2.39], ["O", -0.8, 1.39, 2.39], ["O", -0.8, -1.39, 2.39], ["Ga", -2.48, -1.5, -0.86], ["Ga", -0.06, 2.89, -0.86], ["Ga", 2.54, -1.4, -0.86], ["Ga", 0.0, 0.0, -3.12], ["O", -1.75, 2.71, 0.02], ["O", -1.47, -2.87, 0.02], ["O", 3.22, 0.16, 0.02], ["Ga", -2.43, 1.49, 1.54], ["Ga", -0.08, -2.85, 1.54], ["Ga", 2.51, 1.36, 1.54], ["Ga", -2.54, 1.51, -1.47], ["Ga", -0.04, -2.96, -1.47], ["Ga", 2.58, 1.45, -1.47]]}, "notes": {"on all the methods": ["These values are for this defect alone, spread at random, with no clusters or precipitates. The higher concentrations may be far more than the crystal can dissolve.", "A charged defect comes with free carriers or with other defects that balance its charge, and their own scattering is left out, as is any heat that carriers conduct. For a shallow dopant, the free carriers can scatter more than the dopant does.", "The charge's pull on the ions is included only within the supercell. In 16 tests in r²SCAN, carrying it on to 11 Å by Coulomb's law typically raised the added resistivity by about 10% (from −4 to +21%), so it's probably a little low here, unless other charges screen that pull. The rates at the lowest frequencies typically rose by half, and at most nearly threefold, while some others fell. In 56 more tests it moved the lowest resonance by over 10% in about a tenth, and at most by a factor of two.", "In r²SCAN the guest has moved 0.8 Å off the site of the Ga that it replaces, so it isn't a plain substitution.", "Spin–orbit coupling is left out.", "In r²SCAN, the added resistivity at 1e20 per cm³ changes by 1.3% without the finest mesh of wavevectors, by relaxation times, and by 2.6% if the second neighbours' own force constants come from the strain alone.", "One of the pure crystal's shear moduli can be found from its long waves in two ways, which elasticity requires to agree. As speeds of sound, they differ by 13% in r²SCAN, probably from errors in the supercell's most distant force constants. ", "The pure crystal's own force constants and scattering rates were calculated once beforehand, in 842 core-hours, which the runs below leave out.", "VASP prints its BRMIX warning once in a charged cell's first, rough run, since that starts from neutral atoms' density. That one is harmless."]}, "run_times": ["r²SCAN relaxation in VASP, 2 runs (80 atoms): 267 to 1,502 s each on 16 vCPUs (AMD EPYC).", "r²SCAN force constants in VASP, 2 runs (80 atoms): 2,745 to 2,822 s each on 16 vCPUs (AMD EPYC, Intel Xeon).", "the change in the force constants, and the supercell's stability, 5 runs: 2 s each on 4 vCPUs (AMD EPYC, Intel Xeon).", "r²SCAN relaxation in VASP (160 atoms): 1,447 s on 32 vCPUs (AMD EPYC).", "r²SCAN force constants in VASP, 10 runs (160 atoms): 1,502 to 2,941 s each on 32 vCPUs (AMD EPYC, Intel Xeon).", "the T-matrix, and the Boltzmann equation in phono3py, 3 runs: 260 to 328 s each on 16 vCPUs (AMD EPYC, Intel Xeon).", "the scattering's phase shifts, for any resonances, 3 runs: 91 to 99 s each on 16 vCPUs (Intel Xeon).", "HSE06 relaxation in VASP (80 atoms): 1,373 s on 32 vCPUs (AMD EPYC).", "HSE06 force constants in VASP, 6 runs (80 atoms): 1,700 to 3,972 s each on 32 vCPUs (AMD EPYC, Intel Xeon).", "PBEsol relaxation in VASP (80 atoms): 291 s on 16 vCPUs (AMD EPYC).", "PBEsol force constants in VASP (80 atoms): 1,993 s on 16 vCPUs (AMD EPYC)."]}